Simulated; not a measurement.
{"step": "Ta(NH2)Cl2* → Ta(NH2)Cl* + Cl*", "face": "ε-TaN(10-11)", "about": "Part of a network of reactions for the thermal atomic layer deposition of TaN on itself. The slab was cut from the crystal at rev-vdW-DF2's lattice (a = 5.210, c = 2.913 Å), and is 9.2 Å thick, with its lowest 58% of atoms held and N outermost. In rev-vdW-DF2 it had the lowest surface energy of 12 endings with the film's own formula, of 4 low-index faces that aren't polar, each in its smallest cell. In rev-vdW-DF2's tests of this slab with Cl, CO and an adatom, a finer k-mesh than the energies' moved an energy of adsorption by up to 0.02 eV (0.7%), a wider cell (where the site was the same) by 0.006 eV (0.3%), and more held layers by 0.03 eV (1.1%), where the percentages are of those energies' mean size. Vibrations are taken on a rigid slab, so by the reduced mass the stretch of a bond to one of its N, other than H's, can be a quarter or more too low. The film is taken to be this form of the crystal, though it may grow in another, or be amorphous.", "method": "Plane-wave PAW DFT in our DFT code. rev-vdW-DF2 made the structures and vibrations, from starts that learned potentials proposed, and r²SCAN+rVV10, optB88-vdW and RPBE are single points on those structures. optB88-vdW is close kin to rev-vdW-DF2, so their agreement shows little, and RPBE has no dispersion, so it binds large fragments too weakly. A star marks what is adsorbed. Each fragment is alone in its cell on a clean face, where a film that grows is crowded and rough. Energies are electronic, with no zero-point energy unless they say so. The slab is Ta48N48, with its lowest 56 atoms held, in a cell of 1.12 nm² by 25 Å, with a dipole correction. Its k-mesh is 2×2 shifted for structures and 3×3 shifted for energies, which are extrapolated from a Gaussian smearing of 0.2 eV. Each energy had a search for lower electronic states. rev-vdW-DF2's also tested for a magnet, and the other methods have spin only where it found one. Wavenumbers are with the slab held still, so by the reduced mass the stretch of a bond to one of its atoms is too low, by up to about half where that atom is much the lighter. Reactants and products are each at their lowest found, and apart, from runs that aren't among those timed here. Atoms count as bonded within 1.22 times the sum of their covalent radii plus 0.1 Å, and hollows of different stacking aren't told apart.", "search": "The learned potential PET-MAD began 18 scans and 40 guesses with the bonds half made, and refined the lowest, which it also tried at 24 other places. Another learned potential climbed from 32 copies of the lowest tops. DFT tried 3 of the lowest paths, and a lower one may exist. Moves between sites and conformers are taken to be faster than the step. One calculator jumped between all these structures, which is the likely cause of any warning on its trajectory's energy.", "known_errors": ["Against 15 barriers of small molecules on Ru, Rh, Ir and NiAl, derived from measurements (three are those of functionals that match molecular beams, one of them RPBE), the mean absolute error was 0.41 eV (46% of the mean size) in rev-vdW-DF2, 0.50 (55%) in r²SCAN+rVV10, 0.35 (39%) in optB88-vdW and 0.16 (18%) in RPBE. On average rev-vdW-DF2 put the 7 from the gas 0.56 eV (77%) too low, the 5 splittings on the surface 0.29 eV (31%) too low and the 3 recombinations 0.28 eV (22%) too high. In rev-vdW-DF2, 29 differences between them of over 0.2 eV (0.87 on average) were 58% off, and 86% had the right sign. So rev-vdW-DF2 missed our pass mark (0.2 eV and 25%, with differences under 50% off and 85% right in sign). RPBE met it. Trends between faces are barely tested. No measured case had a halogen, a precursor or a large ligand, or was on Mo or a silicide.", "In all 26 whole reactions that were checked against tabulated enthalpies (of metal halides, carbonyls and RuO₄), all four methods put the way from the gaseous precursor to the film too far uphill, by a mean 1.6 to 1.9 eV a molecule (47% to 57% of the mean size). Their spread doesn't show this error, and how it's shared among the steps is unknown.", "A random 162 steps were searched again on PET-MAD alone, about three times as hard and from another seed. In rev-vdW-DF2 its top was over 0.1 eV lower (about 14% of a typical barrier) in 24, and that much higher in 11. Only 10 of the lower ones were converged saddles that lead to the products, and those were at most 0.5 eV lower.", "As a test of the program alone, VASP made r²SCAN+rVV10 single points on the same structures for 1099 steps of smaller fragments without spin. Its barriers differed from our DFT code's by a mean 0.004 eV (0.6% of their mean size), and by at most 0.03."], "outcome": "The top is a saddle that was converged on DFT's forces, with a negative curvature along its mode. DFT relaxations from its two sides gave the structures before and after it. Those could stop at 0.05 eV/Å, so either may be a shelf and no true minimum.", "top_above_the_reactants_eV": {"rev-vdW-DF2": 0.15, "r²SCAN+rVV10": 0.12, "optB88-vdW": 0.14, "RPBE": 0.14, "range": "0.03 eV, 22% of their mean size (0.03 eV without RPBE)"}, "reaction_energy_eV": {"rev-vdW-DF2": -0.53, "r²SCAN+rVV10": -0.54, "optB88-vdW": -0.54, "RPBE": -0.57, "range": "0.04 eV, 7% of their mean size (0.01 eV without RPBE)", "signs": "agree"}, "rates": {"about": "By transition-state theory, at kT/h over the highest in free energy of the top and the two sides, with no tunnelling, diffusion or count of equivalent paths. Where two fragments meet, a constant is per site, and is to be multiplied by both coverages. The adsorbate's atoms vibrate harmonically on a rigid slab, with imaginary modes and those under 50 cm⁻¹ raised to that, which understates the entropy of what is loosely bound.", "°C": [200, 300, 400], "forward": {"rev-vdW-DF2_zero_point_change_to_the_top_eV": -0.01, "rev-vdW-DF2_prefactor_over_the_top_at_300_°C_per_s": "4.0e+12", "log10_rate_constant_per_s": {"rev-vdW-DF2": [11.1, 11.4, 11.6], "r²SCAN+rVV10": [11.4, 11.6, 11.8], "optB88-vdW": [11.2, 11.5, 11.7], "RPBE": [11.2, 11.5, 11.7], "range": [0.3, 0.2, 0.2], "range_without_RPBE": [0.3, 0.2, 0.2]}}, "backward": {"rev-vdW-DF2_zero_point_change_to_the_top_eV": 0.01, "rev-vdW-DF2_prefactor_over_the_top_at_300_°C_per_s": "1.5e+12", "log10_rate_constant_per_s": {"rev-vdW-DF2": [4.9, 6.2, 7.1], "r²SCAN+rVV10": [5.0, 6.3, 7.2], "optB88-vdW": [4.9, 6.2, 7.1], "RPBE": [4.5, 5.9, 6.8], "range": [0.5, 0.4, 0.4], "range_without_RPBE": [0.1, 0.1, 0.1]}}}, "in_rev-vdW-DF2": {"apart": {"Ta(NH2)Cl2*": "Ta to 2 N and 4 Ta; Cl to 1 Ta; N to 1 Ta", "Ta(NH2)Cl*": "Ta to 2 N and 4 Ta; N to 1 Ta", "Cl*": "Cl to 2 Ta"}, "along_the_path": {"before": {"eV_against_the_top_on_the_structures_mesh": -0.14, "parting_Ta1–Cl2_Å": 2.53, "bonded": "Ta to 2 N and 4 Ta; Cl to 1 Ta; N to 1 Ta"}, "top": {"eV_against_the_top_on_the_structures_mesh": 0.0, "parting_Ta1–Cl2_Å": 3.04, "bonded": "Ta to 2 N and 4 Ta; Cl to 1 Ta; N to 1 Ta"}, "after": {"eV_against_the_top_on_the_structures_mesh": -0.76, "parting_Ta1–Cl2_Å": 4.33, "bonded": "Ta to 2 N and 4 Ta; Cl to 2 Ta; N to 1 Ta"}}, "at_the_top": {"bonds_to_the_slab_Å": {"Ta1–N(s)": [1.98, 2.1], "Ta1–Ta(s)": [2.85, 3.04, 3.1, 3.42], "Cl2–Ta(s)": [2.5], "N4–Ta(s)": [2.16]}, "own_bonds_Å": {"Ta1–Cl2": 3.04, "Ta1–Cl3": 2.33, "Ta1–N4": 2.17, "N4–H5": 1.03, "N4–H6": 1.02}, "bader_charge_e": 0.0, "bader_charges_e": {"Ta1": 1.79, "Cl2": -0.65, "Cl3": -0.61, "N4": -1.29, "H5": 0.38, "H6": 0.38}, "work_function_eV": {"clean": 4.28, "with_it": 4.55}, "d_band_centre_of_the_bonded_atoms_when_clean_eV": 0.95, "largest_move_of_a_slab_atom_Å": 0.19, "wavenumbers_cm-1": "79i 46 71 83 120 147 172 224 248 349 406 491 628 708 783 1484 3335 3452", "structure_Å": "Ta1 0.00 0.00 1.07; Cl2 1.16 2.78 1.53; Cl3 -0.82 -0.13 3.26; N4 2.10 -0.10 1.62; H5 2.46 0.65 2.22; H6 2.37 -1.01 2.01; Ta(s) -1.59 0.26 -1.28; Ta(s) 0.29 2.84 -0.81; Ta(s) 0.36 -2.40 -0.85; N(s) 0.52 0.76 -0.81; Ta(s) 2.61 0.09 -0.48; N(s) -1.16 -1.32 0.16"}}, "run_times": ["a search for a fragment's poses with the learned potential PET-MAD (102 atoms): 452 s on 16 vCPUs (AMD EPYC).", "a search for a step's saddles with the learned potential PET-MAD (102 atoms): 862 s on 16 vCPUs (AMD EPYC).", "rev-vdW-DF2 search for a saddle and its ends in our DFT code, with the learned potential PET-MAD choosing the steps, 2 runs (102 atoms): 1,028 to 1,668 s each on 16 vCPUs (AMD EPYC, Intel Xeon).", "rev-vdW-DF2 relaxation of a slab in our DFT code (96 atoms): 72 s on 16 vCPUs (AMD EPYC).", "rev-vdW-DF2 single point on a slab in our DFT code, with a search for lower electronic states, 3 runs (96 to 102 atoms): 51 to 1,028 s each on 16 vCPUs (AMD EPYC, Intel Xeon).", "r²SCAN+rVV10 single point on a slab in our DFT code, with a search for lower electronic states, 2 runs (96 to 102 atoms): 514 to 833 s each on 16 vCPUs (Intel Xeon).", "optB88-vdW single point on a slab in our DFT code, with a search for lower electronic states, 2 runs (96 to 102 atoms): 78 to 93 s each on 16 vCPUs (AMD EPYC).", "RPBE single point on a slab in our DFT code, with a search for lower electronic states, 2 runs (96 to 102 atoms): 82 to 153 s each on 16 vCPUs (AMD EPYC, Intel Xeon).", "searches for saddles and their ends with a learned potential, and not DFT (102 atoms): 38 s on one shared H100.", "rev-vdW-DF2 force constants of an adsorbate by finite differences in our DFT code (102 atoms): 1,205 s on 16 vCPUs (Intel Xeon)."]}